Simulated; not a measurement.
{"formula": "Sr2Bi2O5", "space_group": "P2_1/m", "property": "point defect", "of": {"defect": "Sn on Bi's site", "site": ["Bi", "2e", 0.617, 0.25, 0.0364]}, "method": {"name": "r²SCAN supercell at one k-point, searched from several starting structures in PBEsol, relaxed in VASP, given its energies by single points in our DFT code, corrected for its size, and set against HSE06's band edges", "program": "VASP 6.6.1 for the supercells' structures, with our DFT code for their energies, our DFT code for the band edges and the permittivity, and pydefect 0.10.1 for the correction", "known_error": "Twenty donors' levels were 0.15 eV from measured ones on average, but the seven deeper than 0.1 eV were 0.4 off and the worst 1.4; formation energies were 0.5 eV off for Schottky and Frenkel pairs, nearly all in halides, and a like calculation of neutral oxygen vacancies was 0.8 eV off. All those tests but the oxygen vacancies' had VASP's energies for the supercells, and not our DFT code's. The cells weren't relaxed again in our DFT code, which would usually change the energies only slightly. A capture's relaxation and emission peak are more sensitive to that."}, "notes": ["Only the nearest neighbours are listed, so longer bonds may be left out. In such a compound of Bi, HSE06's gap may be too wide as well as too narrow, and the levels' depths err with it. The edges' error also passes into the formation energies of charged states, and of those with a shallow or localised carrier."], "structure": {"cell": {"a": 7.433, "b": 6.186, "c": 7.666, "beta": 104.49}, "sites": [["Sr", "2e", 0.1058, 0.25, 0.1495], ["Sr", "2e", 0.1325, 0.25, 0.6579], ["Bi", "2e", 0.617, 0.25, 0.0364], ["Bi", "2e", 0.6333, 0.25, 0.5256], ["O", "2e", 0.5162, 0.25, 0.7518], ["O", "4f", 0.1719, 0.5106, 0.4091], ["O", "4f", 0.1865, 0.5106, 0.9276]], "relaxed_in": "r²SCAN", "starting_structure": "a calculated one from the Materials Project"}, "values": {"host_band_gap_eV": 3.21, "stable_charges": [1, -1], "transition_levels": [{"charges": "+1/-1", "above_valence_band_eV": 1.92, "below_conduction_band_eV": 1.29}], "formation_energy_with_fermi_level_at_valence_band_top_eV": {"+1": -0.34, "0": 1.8, "-1": 3.49}, "formation_energy_with_fermi_level_in_mid_gap_eV": 1.26, "growth_for_these_energies": {"favours_the_defect": "most", "chemical_potentials_from_elements_at_0_K_eV": {"Sn": -1.66, "Bi": 0.0}, "in_equilibrium_with": ["elemental Bi", "solid SrSnO₃ from the Materials Project", "solid Sr₂SnO₄ from the Materials Project"]}, "capture_of_a_carrier": {"charge_before": -1, "captures": "hole", "zero_phonon_line_eV": 1.69, "relaxation_energy_eV": 0.58, "mean_phonon_energy_meV": 47, "huang_rhys_factor": 12.3, "classical_barrier_to_nonradiative_capture_eV": 0.54, "emission_peak_if_radiative_eV": 1.12, "emission_width_at_300_K_eV": 0.46}}, "ground_state": {"method": "r²SCAN", "program": "our DFT code", "energy_above_hull_meV_per_atom": 0, "magnetic_order": "none"}, "notes_on_the_results": {"notes": ["Charges from +1 to −1 were calculated, in a supercell of 54 atoms whose images lie 9.7 Å apart. There, at one mean-value k-point, away from Γ, VASP relaxed ten defect structures with PBEsol, and then, with r²SCAN, the best at each charge that the defect held. A relaxation stops, often at its first step in the second functional, once it is predicted to gain under 4 meV more in the first or 8 meV in the second, and that gain is counted. One that runs out of steps may have up to 50 meV left. The size correction (after Kumagai and Oba) uses a static permittivity of 8.6 to 10.5 by axis. Of two sites it is on the one that is lowest at a charge of −1, by 0.02 eV in PBEsol. Its other charges were started only there, and on another site its levels may differ.", "Aligned by the mean electrostatic potential, HSE06's valence-band top lies 0.42 eV below r²SCAN's, and its conduction-band bottom 0.13 eV above r²SCAN's, whose gap is 2.66 eV with the supercell's settings. These values leave out spin–orbit coupling, which narrows the ground state's gap by 0.06 eV. Unless it is said below, a deep level stays put while those edges move, so its depth changes by that edge's shift.", "The formation energies and levels are from single points in our DFT code with r²SCAN, at the same k-point, on the structures that VASP relaxed: the perfect cell's and the defect's at charges of +1, 0 and −1. The elements' energies are our DFT code's too, as the chemical potentials are. The structures, the spins, the orbitals that decide which states count and the relaxation that follows a capture are VASP's. So are r²SCAN's own gap and band edges above.", "The level (+1/−1) takes more than one electron at once (negative U), and there the charge 0 lies 0.23 eV higher.", "At a charge of −1, it has 3 O at 2.02 to 2.12 Å, where Bi had 3 O at 2.05 to 2.12 Å. At a charge of +1, it has 5 O at 2.00 to 2.15 Å, where Bi had 3 O at 2.05 to 2.12 Å, and lies 0.5 Å off the site, and 2 O atoms have moved 1.0 to 1.1 Å towards the defect's site.", "At a charge of −1 the defect can capture a hole from the valence-band top, which frees 1.69 eV. The atoms then move, by 2.6 amu^½ Å in mass-weighted distance, and give 0.58 eV to phonons, so the emission peaks at 1.12 eV. Of that relaxation, 0.24 eV is the correction for the cell's size, mostly for the ions' polarisation beyond it. The motion and its forces are only those within the cell. By the forces that set off that motion, the phonons' mean energy is 47 meV, and so the Huang–Rhys factor is 12. That makes the band 0.39 eV wide at half its height in the cold, and 0.46 eV at 300 K. The two states' parabolas cross 0.54 eV up, which is the classical barrier to capture without light. Any error in HSE06's gap passes into these energies. This capture is at the level (0/−1), 1.69 eV above the valence-band top and 1.52 eV below the conduction-band bottom. That isn't among the levels above, since the state at a charge of 0 misses being stable by 0.23 eV where it comes nearest. In that state, with one unpaired electron and 68% of the atoms' spin on one Sn and two O, it has 3 O at 1.96 to 2.03 Å, where Bi had 3 O at 2.05 to 2.12 Å. Stiff modes rule the phonons' mean energy, so the Huang–Rhys factor is a lower bound. In our tests in GaN, this method's emission peaks were 0.15 to 0.9 eV too low.", "O₂ is taken as no richer than at 1000 K and 1 bar, and all else is at 0 K. With the Fermi level less than 0.34 eV above the valence-band top its energy is below zero, so it would form until it had pushed the Fermi level back.", "The remaining notes are on the crystal's structure and ground state.", "Without spin–orbit coupling, a wide gap in r²SCAN of an oxide of Bi is typically within about 10% of the measured edge of absorption."]}, "run_times": {"this_property": ["Our DFT code, r²SCAN single point (18 atoms, 24 k-points): 19 s on 4 vCPUs (Intel Xeon Platinum 8259CL).", "Our DFT code, HSE06 single point with band energies (18 atoms, 24 k-points, bands at 3 k-points): 1.8 min on 16 vCPUs (AMD EPYC).", "Our DFT code, r²SCAN single point with band energies (18 atoms, 75 k-points, bands at 4 k-points): 19 s on 4 vCPUs (AMD EPYC).", "Our DFT code, r²SCAN DFPT Γ-point phonons, permittivity and Born charges with their ground state (18 atoms, 48 k-points, further k-points of its own for the field's response): 92 s on 16 vCPUs (AMD EPYC).", "pydefect, finite-size charge corrections, 10 runs: 2 to 3 s each on 4 vCPUs (AMD EPYC), summing to 24 s.", "Our DFT code, r²SCAN single point, 4 runs (54 atoms, 1 k-point): from 38 s to 79 s (spin-polarised) on 4 vCPUs (Intel Xeon), summing to 3.5 min.", "Its runs, timed or not, include those on the perfect crystal, and any on an element, but not those behind its hull of competing phases."]}}